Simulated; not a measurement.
{"molecule": "WOF4(OMe2)", "what": "How (dimethyl ether)tetrafluorooxotungsten ionises, takes up an electron and breaks into ions, in the gas", "formula": "C2H6F4O2W", "ligands": {"OMe2": "dimethyl ether"}, "about": "Each species is calculated as one molecule in vacuum, in its lowest form found. Molecules are chosen to fill series, and some have never been made.", "series": ["The ions of WOF4L (L neutral), in the gas", "Ions by the loss of O from WOF4L (L neutral), in the gas", "Ions by the loss of F from WOF4L (L neutral), in the gas", "Ions by the loss of L from WOF4L (L neutral), in the gas"], "method": {"program": "PySCF 2.15.1, with density fitting. Our own code converges most of its orbitals, by direct minimisation, moves the atoms, and does some of its sums in a faster order.", "structures": "Relaxed in ωB97X-D3(BJ) and def2-TZVP (def2-SVP on C and H past 12 atoms), with core potentials beyond Kr, and with diffuse s and p functions for an anion. Differences of its forces gave the harmonic vibrations. Hirshfeld's charges and spins rest on spherical, spin-restricted Hartree–Fock atoms in their ground configurations, with fractional fillings.", "search": "A neutral's shapes, conformers and spins were searched with the learned potential OrbMol-v2, and then with DFT. Each ion was relaxed in its likely spins, first in def2-SVP, from the neutral's structure, from forms that the potential proposed and, with up to 8 atoms, from stretched and bent ones. It's the lowest form that any start reached, even if its bonds changed. Other isomers weren't searched for, and may lie lower. For WOF4(OMe2)⁻, a low form with other bonds that the search had passed over was then tried in ωB97M-V. Whatever its spin, such a further form is given only if, with the shared terms, it's over 0.05 eV below the first in ωB97M-V, and below it in another functional too.", "energies": "Differences of single points on those structures, with all electrons and scalar relativity (X2C), in x2c-TZVPPall with diffuse s, p and d functions (on H, x2c-TZVPall with a diffuse s). Each electronic state is the lowest found in ωB97X-D3(BJ), and the other methods start from it. Open shells are unrestricted, and so is a singlet where that was found to lower it. The main method is ωB97M-V, whose VV10 term is added after convergence, and B2GP-PLYP is a double hybrid. Each species has the spin that is lowest in ωB97M-V, unless all three other functionals put another lower. PBE0, and r²SCAN more so, tend to spread a hole or an extra electron too widely, which makes such ions too stable. An anion counts only if it holds its electron, in ωB97M-V and at its own structure, since the energy of one that doesn't depends on the basis.", "shared_terms": "Every method's value includes the same spin–orbit shift, from two-component X2C with Boettger's screening, in a split-valence basis, with 30% exact and 70% non-collinear Slater exchange, whose spin part is scaled where a transition metal's spin would otherwise change. In tests that scaling itself lowered a state by up to 0.14 eV (2% of an ionisation energy), and which states had it isn't recorded. The shift can also miss much of a degenerate level's lowering, which matters most in small radicals of heavy metals. Adiabatic values and thresholds are for 0 K, with the same unscaled zero-point energies. Vertical ones have none. An affinity is positive where the anion lies below the neutral.", "neutrals_whose_search_was_refined_in_PBE0-D3(BJ)_in_dft": ["WOF4(OMe2)", "WOF4", "Me2O"]}, "checks_against_measurements": ["On 24 measured vertical ionisation energies of transition metals' compounds (d⁰ and d¹⁰ halides and oxides, metallocenes and two carbonyls), ωB97M-V is off by a mean of 0.22 eV (2.3%), which passes the limit of 5% that was set beforehand, as do its trends. It had no case like this one, so this counts as unchecked.", "On 23 measured adiabatic ionisation energies of transition metals' compounds (small oxides, carbonyls, Cp compounds and three monofluorides), ωB97M-V is off by a mean of 0.22 eV (2.9%), which passes the limit of 5% that was set beforehand, as do its trends. It had no case like this one, so this counts as unchecked.", "On 36 measured adiabatic electron affinities of transition metals' compounds (mostly oxides and carbonyls, with only two halides), ωB97M-V is off by a mean of 0.20 eV (9.8%), which passes the limit of 12% that was set beforehand, as do its trends. It had no case like this one, so this counts as unchecked.", "On 14 measured vertical detachment energies (two thirds of them of metal halides' closed-shell anions), ωB97M-V is off by a mean of 0.13 eV (2.7%), but that is too few to judge. It gave no value for 1 more. Its mean signed error is -2.0%, and its largest is 0.22 eV. Its differences between related molecules are 17% off, and 5 of the 5 that are clearly not zero have the right sign. The other methods' mean errors are PBE0-D3(BJ) 11.1% on 14, r²SCAN-D4 15.0% on 14, B2GP-PLYP-D3(BJ) 5.4% on 14, CCSD(T) 1.2% on 14.", "On 16 measured thresholds of dissociative ionisation (of halomethanes, three hydrides and three carbonyls), ωB97M-V is off by a mean of 0.25 eV (2.1%), which passes the limit of 3% that was set beforehand, as do its trends. It had no case like this one, so this counts as unchecked.", "Vertical affinities and the other thresholds have no check of their own."], "check_of_the_search": "120 of these molecules, of up to 25 atoms, were drawn at random and calculated again from other starts, with twice the search. Of 63 main-group ones, 59 kept their ionisation energies and adiabatic affinity within 0.05 eV (about 0.5% of an ionisation energy), and in 1 a value changed by over 0.2 eV or only one search found the ion. Of 57 with a transition metal, 54 kept their ionisation energies and adiabatic affinity within 0.05 eV (about 0.5% of an ionisation energy), and in none a value changed by over 0.2 eV or only one search found the ion.", "check_in_a_second_code": "Psi4 1.11 repeated ωB97M-V's single points for 56 small molecules drawn at random, from its own first guess and with no search for the electronic state. Of 99 adiabatic ionisation energies and affinities, 88 agree within 0.02 eV (about 0.2% of an ionisation energy, or 1% of an affinity), and 9 differ by over 0.1 eV. In 8 of those Psi4's total energies are the higher, as they would be if it stopped in a higher state. The median difference is 0.3 meV. ", "doubts": ["Some of these results are doubtful; see the notes after them."], "ionisation": {"vertical_ionisation_energy": {"eV": {"ωB97M-V": 11.5, "PBE0-D3(BJ)": 11.29, "r²SCAN-D4": 10.97, "B2GP-PLYP-D3(BJ)": 11.51}, "agreement": "They agree on its sign, and span 0.54 eV (5% of ωB97M-V's).", "of_which_eV": {"spin–orbit": 0.0}}, "adiabatic_ionisation_energy": {"the_ion_is": "loosely held pieces", "eV": {"ωB97M-V": 10.41, "PBE0-D3(BJ)": 10.14, "r²SCAN-D4": 10.09, "B2GP-PLYP-D3(BJ)": 10.52}, "agreement": "They agree on its sign, and span 0.43 eV (4% of ωB97M-V's).", "of_which_eV": {"zero-point": -0.15, "spin–orbit": 0.0}}, "the_ion's_relaxation_from_the_neutral's_structure_in_ωB97M-V_eV": -0.94, "the_orbital_that_is_emptied_in_ωB97M-V": {"percent_on": {"O 2p": 65, "H 1s": 21, "C 2p": 10}, "rms_radius_Å": 1.5, "without_that_electron_it_is_a": "doublet"}, "notes": ["WOF4(OMe2)⁺ has 1 stretched or broken W–O bond (4.43 Å). Without the long bond, its pieces are WOF4 (Hirshfeld charge +0.10) and C2H6O (Hirshfeld charge +0.90).", "A spectrum is unlikely to show the adiabatic value, since that form is so unlike the neutral, and a barrier may lie between them.", "In the search's def2-SVP, the lowest form with the neutral's bonds is a doublet 0.1 eV higher, which may not be a minimum."]}, "attachment": {"vertical_electron_affinity": {"eV": {"ωB97M-V": 1.31, "PBE0-D3(BJ)": 1.17, "r²SCAN-D4": 0.94, "B2GP-PLYP-D3(BJ)": 1.05}, "agreement": "They agree on its sign, and span 0.37 eV (28% of ωB97M-V's).", "of_which_eV": {"spin–orbit": 0.04}}, "adiabatic_electron_affinity": {"eV": {"ωB97M-V": 1.91, "PBE0-D3(BJ)": 1.72, "r²SCAN-D4": 1.49, "B2GP-PLYP-D3(BJ)": 1.67}, "agreement": "They agree on its sign, and span 0.42 eV (22% of ωB97M-V's).", "of_which_eV": {"zero-point": 0.06, "spin–orbit": 0.01}}, "anion's_vertical_detachment_energy": {"eV": {"ωB97M-V": 2.6, "PBE0-D3(BJ)": 2.42, "r²SCAN-D4": 2.11, "B2GP-PLYP-D3(BJ)": 2.29}, "agreement": "They agree on its sign, and span 0.49 eV (19% of ωB97M-V's).", "of_which_eV": {"spin–orbit": 0.04}}, "the_ion's_relaxation_from_the_neutral's_structure_in_ωB97M-V_eV": -0.57, "the_extra_electron's_orbital_in_the_relaxed_anion_in_ωB97M-V": {"percent_on": {"W 5d": 71, "F 2p": 23, "beyond the free atoms' filled and partly filled shells": 6}, "rms_radius_Å": 1.3, "without_that_electron_it_is_a": "singlet"}}, "breaking": {"a_threshold_is": "The least energy that an electron has to bring, for two parts at rest in their lowest forms. An ion can appear later than that, since no barrier or rate of breaking is calculated, and attachment happens only at the molecule's resonances, which aren't calculated either. A negative threshold means that the step gives out energy. To break a bond into neutrals or an ion pair, an electron usually has to excite the molecule first, which can take several eV more than the energy given. Only the breaks that are listed were calculated, and another, such as one within a ligand or the loss of H2 or HX, may need less.", "breaks": [{"parts": [{"species": "WF4(OMe2)", "name": "(dimethyl ether)tetrafluorotungsten", "spins": {"WF4(OMe2)": "triplet", "WF4(OMe2)⁺": "doublet", "WF4(OMe2)⁻": "doublet"}, "in_ωB97M-V_eV": {"adiabatic ionisation energy": 7.23, "adiabatic electron affinity, to WF4(OMe2)⁻ (as loosely held pieces)": 1.66}, "notes": ["WF4(OMe2)⁻ has 1 stretched or broken W–O bond (4.84 Å). Without the long bond, its pieces are WF4 (Hirshfeld charge -0.91) and C2H6O (Hirshfeld charge -0.09).", "In the search's def2-SVP, the lowest form with the neutral's bonds is a quartet 0.3 eV higher, which may not be a minimum."]}, {"species": "O", "name": "oxygen atom", "spins": {"O": "triplet", "O⁺": "quartet", "O⁻": "doublet"}, "in_ωB97M-V_eV": {"adiabatic ionisation energy": 13.79, "adiabatic electron affinity": 1.47}}], "thresholds": [{"bond dissociation energy at 0 K": "WOF4(OMe2) → WF4(OMe2) + O", "eV": {"ωB97M-V": 7.18, "PBE0-D3(BJ)": 7.27, "r²SCAN-D4": 7.85, "B2GP-PLYP-D3(BJ)": 7.65}, "agreement": "They agree on its sign, and span 0.67 eV (9% of ωB97M-V's).", "of_which_eV": {"zero-point": -0.14, "spin–orbit": -0.03}}, {"dissociative ionisation": "e⁻ + WOF4(OMe2) → WF4(OMe2)⁺ + O + 2 e⁻", "eV": {"ωB97M-V": 14.41, "PBE0-D3(BJ)": 14.35, "r²SCAN-D4": 14.72, "B2GP-PLYP-D3(BJ)": 14.76}, "agreement": "They agree on its sign, and span 0.41 eV (3% of ωB97M-V's).", "of_which_eV": {"zero-point": -0.11, "spin–orbit": -0.04}, "dissociation_energy_of_WOF4(OMe2)⁺_into_these_in_ωB97M-V_eV": 4.0}, {"dissociative ionisation": "e⁻ + WOF4(OMe2) → WF4(OMe2) + O⁺ + 2 e⁻", "eV": {"ωB97M-V": 20.97, "PBE0-D3(BJ)": 21.1, "r²SCAN-D4": 21.54, "B2GP-PLYP-D3(BJ)": 21.3}, "agreement": "They agree on its sign, and span 0.57 eV (3% of ωB97M-V's).", "of_which_eV": {"zero-point": -0.14, "spin–orbit": -0.03}, "dissociation_energy_of_WOF4(OMe2)⁺_into_these_in_ωB97M-V_eV": 10.56}, {"dissociative attachment": "e⁻ + WOF4(OMe2) → WF4(OMe2)⁻ (as loosely held pieces) + O", "eV": {"ωB97M-V": 5.52, "PBE0-D3(BJ)": 5.7, "r²SCAN-D4": 6.23, "B2GP-PLYP-D3(BJ)": 6.09}, "agreement": "They agree on its sign, and span 0.71 eV (13% of ωB97M-V's).", "of_which_eV": {"zero-point": -0.22, "spin–orbit": -0.12}, "dissociation_energy_of_WOF4(OMe2)⁻_into_these_in_ωB97M-V_eV": 7.44}, {"dissociative attachment": "e⁻ + WOF4(OMe2) → WF4(OMe2) + O⁻", "eV": {"ωB97M-V": 5.71, "PBE0-D3(BJ)": 5.91, "r²SCAN-D4": 6.36, "B2GP-PLYP-D3(BJ)": 6.28}, "agreement": "They agree on its sign, and span 0.65 eV (11% of ωB97M-V's).", "of_which_eV": {"zero-point": -0.14, "spin–orbit": -0.03}, "dissociation_energy_of_WOF4(OMe2)⁻_into_these_in_ωB97M-V_eV": 7.63}, {"ion pair": "e⁻ + WOF4(OMe2) → WF4(OMe2)⁺ + O⁻ + e⁻", "eV": {"ωB97M-V": 12.94, "PBE0-D3(BJ)": 12.99, "r²SCAN-D4": 13.23, "B2GP-PLYP-D3(BJ)": 13.38}, "agreement": "They agree on its sign, and span 0.44 eV (3% of ωB97M-V's).", "of_which_eV": {"zero-point": -0.11, "spin–orbit": -0.04}}]}, {"parts": [{"species": "WOF3(OMe2)", "name": "(dimethyl ether)trifluorooxotungsten", "spins": {"WOF3(OMe2)": "doublet", "WOF3(OMe2)⁺": "singlet", "WOF3(OMe2)⁻": "triplet"}, "in_ωB97M-V_eV": {"adiabatic ionisation energy": 7.47, "adiabatic electron affinity, to WOF3(OMe2)⁻ (as loosely held pieces)": 1.43}, "notes": ["WOF3(OMe2)⁻ has 1 stretched or broken O–C bond (3.36 Å). Without the long bond, its pieces are CH3F3O2W (Hirshfeld charge -0.95) and CH3 (Hirshfeld charge -0.05).", "In the search's def2-SVP, the lowest form with the neutral's bonds is a triplet 0.3 eV higher, which may not be a minimum."]}, {"species": "F", "name": "fluorine atom", "spins": {"F": "doublet", "F⁺": "triplet", "F⁻": "singlet"}, "in_ωB97M-V_eV": {"adiabatic ionisation energy": 17.43, "adiabatic electron affinity": 3.34}}], "thresholds": [{"bond dissociation energy at 0 K": "WOF4(OMe2) → WOF3(OMe2) + F", "eV": {"ωB97M-V": 5.05, "PBE0-D3(BJ)": 5.04, "r²SCAN-D4": 5.44, "B2GP-PLYP-D3(BJ)": 5.19}, "agreement": "They agree on its sign, and span 0.40 eV (8% of ωB97M-V's).", "of_which_eV": {"zero-point": -0.08, "spin–orbit": -0.02}}, {"dissociative ionisation": "e⁻ + WOF4(OMe2) → WOF3(OMe2)⁺ + F + 2 e⁻", "eV": {"ωB97M-V": 12.52, "PBE0-D3(BJ)": 12.36, "r²SCAN-D4": 12.51, "B2GP-PLYP-D3(BJ)": 12.42}, "agreement": "They agree on its sign, and span 0.16 eV (1% of ωB97M-V's).", "of_which_eV": {"zero-point": -0.05, "spin–orbit": -0.01}, "dissociation_energy_of_WOF4(OMe2)⁺_into_these_in_ωB97M-V_eV": 2.11}, {"dissociative ionisation": "e⁻ + WOF4(OMe2) → WOF3(OMe2) + F⁺ + 2 e⁻", "eV": {"ωB97M-V": 22.48, "PBE0-D3(BJ)": 22.47, "r²SCAN-D4": 22.97, "B2GP-PLYP-D3(BJ)": 22.56}, "agreement": "They agree on its sign, and span 0.50 eV (2% of ωB97M-V's).", "of_which_eV": {"zero-point": -0.08, "spin–orbit": -0.01}, "dissociation_energy_of_WOF4(OMe2)⁺_into_these_in_ωB97M-V_eV": 12.07}, {"dissociative attachment": "e⁻ + WOF4(OMe2) → WOF3(OMe2)⁻ (as loosely held pieces) + F", "eV": {"ωB97M-V": 3.63, "PBE0-D3(BJ)": 3.57, "r²SCAN-D4": 3.8, "B2GP-PLYP-D3(BJ)": 3.72}, "agreement": "They agree on its sign, and span 0.23 eV (6% of ωB97M-V's).", "of_which_eV": {"zero-point": -0.38, "spin–orbit": -0.01}, "dissociation_energy_of_WOF4(OMe2)⁻_into_these_in_ωB97M-V_eV": 5.54}, {"dissociative attachment": "e⁻ + WOF4(OMe2) → WOF3(OMe2) + F⁻", "eV": {"ωB97M-V": 1.72, "PBE0-D3(BJ)": 1.82, "r²SCAN-D4": 2.16, "B2GP-PLYP-D3(BJ)": 1.84}, "agreement": "They agree on its sign, and span 0.44 eV (26% of ωB97M-V's).", "of_which_eV": {"zero-point": -0.08, "spin–orbit": -0.01}, "dissociation_energy_of_WOF4(OMe2)⁻_into_these_in_ωB97M-V_eV": 3.63}, {"ion pair": "e⁻ + WOF4(OMe2) → WOF3(OMe2)⁺ + F⁻ + e⁻", "eV": {"ωB97M-V": 9.19, "PBE0-D3(BJ)": 9.14, "r²SCAN-D4": 9.23, "B2GP-PLYP-D3(BJ)": 9.06}, "agreement": "They agree on its sign, and span 0.17 eV (2% of ωB97M-V's).", "of_which_eV": {"zero-point": -0.05, "spin–orbit": -0.01}}]}, {"parts": [{"species": "WOF4", "name": "tetrafluorooxotungsten", "spins": {"WOF4": "singlet", "WOF4⁺": "doublet", "WOF4⁻": "doublet"}, "in_ωB97M-V_eV": {"adiabatic ionisation energy": 12.84, "adiabatic electron affinity": 2.49}}, {"species": "Me2O", "name": "dimethyl ether", "spins": {"Me2O": "singlet", "Me2O⁺": "doublet"}, "in_ωB97M-V_eV": {"adiabatic ionisation energy": 9.73}, "notes": ["No form of Me2O⁻ was found that holds its electron and lies less than 1 eV above Me2O, in ωB97X-D3(BJ) and without zero-point energy."]}], "thresholds": [{"bond dissociation energy at 0 K": "WOF4(OMe2) → WOF4 + Me2O", "eV": {"ωB97M-V": 0.93, "PBE0-D3(BJ)": 0.82, "r²SCAN-D4": 0.88, "B2GP-PLYP-D3(BJ)": 0.98}, "agreement": "They agree on its sign, and span 0.16 eV (17% of ωB97M-V's).", "of_which_eV": {"zero-point": -0.07, "spin–orbit": -0.02}}, {"dissociative ionisation": "e⁻ + WOF4(OMe2) → WOF4⁺ + Me2O + 2 e⁻", "eV": {"ωB97M-V": 13.77, "PBE0-D3(BJ)": 13.5, "r²SCAN-D4": 13.42, "B2GP-PLYP-D3(BJ)": 14.07}, "agreement": "They agree on its sign, and span 0.65 eV (5% of ωB97M-V's).", "of_which_eV": {"zero-point": -0.09, "spin–orbit": -0.02}, "dissociation_energy_of_WOF4(OMe2)⁺_into_these_in_ωB97M-V_eV": 3.36}, {"dissociative ionisation": "e⁻ + WOF4(OMe2) → WOF4 + Me2O⁺ + 2 e⁻", "eV": {"ωB97M-V": 10.67, "PBE0-D3(BJ)": 10.41, "r²SCAN-D4": 10.34, "B2GP-PLYP-D3(BJ)": 10.8}, "agreement": "They agree on its sign, and span 0.46 eV (4% of ωB97M-V's).", "of_which_eV": {"zero-point": -0.18, "spin–orbit": -0.02}, "dissociation_energy_of_WOF4(OMe2)⁺_into_these_in_ωB97M-V_eV": 0.25}, {"dissociative attachment": "e⁻ + WOF4(OMe2) → WOF4⁻ + Me2O", "eV": {"ωB97M-V": -1.56, "PBE0-D3(BJ)": -1.48, "r²SCAN-D4": -1.17, "B2GP-PLYP-D3(BJ)": -1.31}, "agreement": "They agree on its sign, and span 0.39 eV (25% of ωB97M-V's).", "of_which_eV": {"zero-point": -0.12, "spin–orbit": -0.02}, "dissociation_energy_of_WOF4(OMe2)⁻_into_these_in_ωB97M-V_eV": 0.35}, {"ion pair": "e⁻ + WOF4(OMe2) → WOF4⁻ + Me2O⁺ + e⁻", "eV": {"ωB97M-V": 8.17, "PBE0-D3(BJ)": 8.1, "r²SCAN-D4": 8.29, "B2GP-PLYP-D3(BJ)": 8.51}, "agreement": "They agree on its sign, and span 0.41 eV (5% of ωB97M-V's).", "of_which_eV": {"zero-point": -0.22, "spin–orbit": -0.02}}]}], "notes": ["In ωB97M-V the lowest dissociative ionisation here is e⁻ + WOF4(OMe2) → WOF4 + Me2O⁺ + 2 e⁻, at 10.67 eV. It's the lowest in the other methods too.", "In ωB97M-V the lowest dissociative attachment here is e⁻ + WOF4(OMe2) → WOF4⁻ + Me2O, at -1.56 eV. It's the lowest in the other methods too."]}, "structures": [{"species": "WOF4(OMe2)", "spin": "singlet", "in_ωB97X-D3(BJ)": {"parts": [{"part": "W", "count": 1, "Hirshfeld_charge_e": 0.89}, {"part": "O", "count": 1, "distances_Å": {"W–O": 1.672}, "Hirshfeld_charge_e": -0.28}, {"part": "F", "count": 4, "distances_Å": {"W–F": 1.863}, "Hirshfeld_charge_e": -0.2}, {"part": "OMe2", "count": 1, "distances_Å": {"W–O": 2.342}, "Hirshfeld_charge_e": 0.21}], "angles_degrees": {"F–W–F": [88, 89, 159], "F–W–O": [79, 80, 101], "O–W–O": [179]}, "zero_point_energy_eV": 2.612, "atoms_Å": "W 0.000 0.000 0.000; O 1.270 0.774 -0.763; F -1.218 -0.127 -1.404; F -0.975 1.469 0.614; F 0.465 -1.782 -0.280; F 0.691 -0.168 1.727; C -3.075 -0.486 1.104; O -1.783 -1.097 1.051; C -1.538 -1.999 2.134; H -3.153 0.164 1.990; H -3.847 -1.271 1.138; H -3.194 0.111 0.193; H -0.567 -2.475 1.953; H -1.513 -1.451 3.089; H -2.329 -2.765 2.154"}}, {"species": "WOF4(OMe2)⁺", "spin": "doublet", "⟨S²⟩_in_ωB97M-V": 0.75, "starts_relaxed": {"by the learned potential": 22, "by DFT": 3}, "in_ωB97X-D3(BJ)": {"parts": [{"part": "W", "count": 1, "Hirshfeld_charge_e": 1.03, "Hirshfeld_spin": 0.0}, {"part": "O", "count": 1, "distances_Å": {"W–O": 1.659}, "Hirshfeld_charge_e": -0.22, "Hirshfeld_spin": 0.0}, {"part": "F", "count": 1, "distances_Å": {"W–F": 1.893}, "Hirshfeld_charge_e": -0.22, "Hirshfeld_spin": 0.0}, {"part": "F", "count": 2, "distances_Å": {"W–F": 1.832}, "Hirshfeld_charge_e": -0.15, "Hirshfeld_spin": 0.0}, {"part": "F", "count": 1, "distances_Å": {"W–F": 1.876}, "Hirshfeld_charge_e": -0.19, "Hirshfeld_spin": 0.01}, {"part": "OMe2", "count": 1, "distances_Å": {"W–O": 4.427}, "Hirshfeld_charge_e": 0.9, "Hirshfeld_spin": 0.99}], "angles_degrees": {"F–W–F": [81, 86, 87, 90, 149, 151], "F–W–O": [32, 56, 104, 105, 106, 117, 143], "O–W–O": [91]}, "zero_point_energy_eV": 2.465, "atoms_Å": "W 0.000 0.000 0.000; O 0.709 0.632 1.360; F -0.660 -1.678 0.574; F 1.310 -0.958 -0.851; F -1.815 0.451 0.145; F 0.128 1.311 -1.269; C -3.815 -1.622 1.584; O -2.913 -2.268 2.443; C -2.489 -3.588 2.191; H -3.209 -0.831 1.079; H -4.523 -1.075 2.234; H -4.286 -2.309 0.869; H -1.476 -3.465 1.740; H -2.351 -4.069 3.174; H -3.166 -4.117 1.507"}}, {"species": "WOF4(OMe2)⁻", "spin": "doublet", "⟨S²⟩_in_ωB97M-V": 0.75, "starts_relaxed": {"by the learned potential": 22, "by DFT": 3}, "in_ωB97X-D3(BJ)": {"parts": [{"part": "W", "count": 1, "Hirshfeld_charge_e": 0.61, "Hirshfeld_spin": 0.83}, {"part": "O", "count": 1, "distances_Å": {"W–O": 1.692}, "Hirshfeld_charge_e": -0.39, "Hirshfeld_spin": -0.03}, {"part": "F", "count": 4, "distances_Å": {"W–F": 1.952}, "Hirshfeld_charge_e": -0.31, "Hirshfeld_spin": 0.05}, {"part": "OMe2", "count": 1, "distances_Å": {"W–O": 2.5}, "Hirshfeld_charge_e": 0.02, "Hirshfeld_spin": 0.0}], "angles_degrees": {"F–W–F": [86, 88, 152], "F–W–O": [75, 77, 104], "O–W–O": [178]}, "zero_point_energy_eV": 2.551, "atoms_Å": "W 0.000 0.000 0.000; O 1.291 0.807 -0.738; F -1.330 -0.151 -1.420; F -1.122 1.438 0.705; F 0.417 -1.888 -0.263; F 0.595 -0.269 1.843; C -3.148 -0.550 1.116; O -1.915 -1.236 1.028; C -1.631 -2.045 2.153; H -3.149 0.148 1.972; H -3.977 -1.276 1.222; H -3.261 0.022 0.188; H -0.670 -2.536 1.958; H -1.544 -1.432 3.066; H -2.429 -2.802 2.283"}}], "notes_on_the_results": {"doubts": ["The singlet of WOF3(OMe2)⁻ lies too close to its triplet to be sure of its spin."]}, "run_times": ["ωB97X-D3(BJ) relaxations of a neutral species, with its vibrations, and its single points in four functionals and with spin–orbit coupling, and its ions at that structure, its Hartree–Fock orbitals and its dipole in small fields, in PySCF, 4 runs (6 to 15 atoms): 681 to 1,738 s each on 8 vCPUs (AMD EPYC).", "search over the ions' shapes, conformers and spins, with the learned potential OrbMol-v2, 5 runs (6 to 15 atoms): 34 to 116 s each on 4 vCPUs (AMD EPYC).", "ωB97X-D3(BJ) relaxations of a cation, with its vibrations, and its single points in four functionals and with spin–orbit coupling, in PySCF, 4 runs (6 to 15 atoms): 641 to 1,562 s each on 8 vCPUs (AMD EPYC).", "ωB97X-D3(BJ) relaxations of an anion, with its vibrations, and its single points in four functionals and with spin–orbit coupling, in PySCF, 5 runs (6 to 15 atoms): 728 to 2,917 s each on 8 vCPUs (AMD EPYC).", "search over shapes, conformers and spins, with the learned potential OrbMol-v2, 2 runs (14 atoms): 64 to 93 s each on 4 vCPUs (AMD EPYC).", "ωB97X-D3(BJ) relaxations of a neutral species, with its vibrations, and its single points in four functionals and with spin–orbit coupling, and its ions at that structure, its Hartree–Fock orbitals and its dipole in small fields, in PySCF, 3 runs (1 to 9 atoms): 14 to 190 s each on 4 vCPUs (AMD EPYC).", "ωB97X-D3(BJ) relaxations of a cation, with its vibrations, and its single points in four functionals and with spin–orbit coupling, in PySCF, 3 runs (1 to 9 atoms): 7 to 198 s each on 4 vCPUs (AMD EPYC).", "ωB97X-D3(BJ) relaxations of an anion, with its vibrations, and its single points in four functionals and with spin–orbit coupling, in PySCF, 2 runs (1 atoms): 10 to 13 s each on 4 vCPUs (AMD EPYC).", "ωB97X-D3(BJ) relaxations of an anion, in PySCF (9 atoms): 27 s on 4 vCPUs (AMD EPYC)."]}